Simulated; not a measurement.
{"formula": "Cu3ZnMn4O12", "space_group": "Im-3", "property": "band gap", "method": {"name": "HSE06, without phonons or spin–orbit coupling", "program": "dft", "known_error": "In our tests on 44 magnetic insulators of 3d metals, HSE06 missed the measured gap, mostly an edge of absorption, by 0.7 eV on average, and was usually too wide."}, "notes": ["The least direct gap is taken within one spin.", "HSE06 can hold up moments and open a false gap in a compound that is really a metal, as many with one d electron or a mixed valence are.", "The remaining notes are on the crystal's structure and ground state.", "r²SCAN binds monovalent Cu in oxides too weakly against divalent Cu and the metal, by about 0.1 eV for each Cu atom in our test against measurement. So it makes Cu₂O unstable against CuO and Cu, though the real one is stable.", "r²SCAN+U can choose the wrong magnetic order, or give one to a crystal that really has none."], "structure": {"cell": {"a": 7.16}, "sites": [["Cu", "6b", 0, 0.5, 0.5], ["Zn", "2a", 0, 0, 0], ["Mn", "8c", 0.25, 0.25, 0.25], ["O", "24g", 0, 0.1793, 0.3]], "relaxed_in": "r²SCAN+U (U = 1.7 eV on Mn)", "starting_structure": "a calculated one from the Alexandria database"}, "values": {"band_gap_eV": 1.34, "gap_type": "between opposite spins", "valence_top_at": "H", "conduction_bottom_at": "Γ", "least_direct_gap_eV": 1.99, "least_direct_gap_at": "Γ", "sizes_of_the_largest_moments_within_atomic_spheres_μB": {"Mn": 2.59, "Cu": 0.71}}, "ground_state": {"method": "r²SCAN+U", "program": "dft", "energy_above_hull_meV_per_atom": 86, "band_gap_eV": 0.12, "magnetic_order": "ferrimagnetic"}, "notes_on_the_results": {"notes": ["The valence top is in the minority spin, and the conduction bottom in the other."]}, "run_times": {"this_property": ["HSE06 single point with band energies, 2 runs (20 atoms, 32 k-points, spin-polarised): 28 s (bands at 1 k-point) and 68 s (bands at 2 k-points) on 16 vCPUs (Intel Xeon)."]}}